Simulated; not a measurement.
{"formula": "FeN2", "space_group": "Pnnm", "property": "electric field gradients and quadrupole couplings", "method": {"name": "r²SCAN", "program": "dft", "known_error": "In our tests on 74 crystals, none a known magnet or with a U, 83 quadrupole couplings lay typically 10% from the measured ones, but small ones can be far off, and in four salts with nearly degenerate d orbitals Fe's Mössbauer splittings were mostly 1.6 to 3 times too large."}, "notes": ["The gradients are for atoms at rest. Vzz is the tensor's principal value of largest size. A coupling is the size of eQVzz/h, for the isotope's tabulated quadrupole moment Q (Stone, IAEA, INDC(NDS)-0833, 2021).", "The gradients are those of the magnetic state, whose order, uneven filling of the orbitals or slight distortion can give a site a gradient or an asymmetry that the structure's symmetry forbids. Where it makes a site's atoms differ, the largest is given. An NQR line leaves out the hyperfine field of that order, which would split it.", "The remaining notes are on the crystal's structure and ground state.", "A non-collinear magnetic order, of which none was calculated, may be lower.", "r²SCAN can give a metal moments that are too large, or that the real one lacks, and can choose the wrong order."], "caution": "Some of these results are doubtful; see the notes after them.", "values": {"sites": {"Fe": {"Vzz_1e21_V_per_m2": 11.8, "asymmetry": 0.76}, "N": {"Vzz_1e21_V_per_m2": 4.01, "asymmetry": 0.24, "Vzz_axis": "towards a neighbouring N", "isotope": "14N", "quadrupole_coupling_size_MHz": 1.98, "highest_NQR_line_MHz": 1.61}}}, "structure": {"cell": {"a": 3.749, "b": 4.604, "c": 2.798}, "sites": [["Fe", "2a", 0, 0, 0], ["N", "4g", 0.1386, 0.4101, 0]], "relaxed_in": "r²SCAN", "starting_structure": "a calculated one from the Open Quantum Materials Database"}, "ground_state": {"method": "r²SCAN", "program": "dft", "energy_above_hull_meV_per_atom": 269, "magnetic_order": "ferromagnetic"}, "notes_on_the_results": {"notes": ["By Löwdin's projections, N's p orbital along the axis of Vzz holds 1.16 electrons, and the two across it 1.41 each on average. These counts move charge from anions to cations, so they compare only between sites with like neighbours, and to about 0.03 electron. In our tests such counts followed large changes of a gradient, but not always those of about 10%.", "At Fe, a coarser mesh of k-points may change the gradient by up to a quarter, or by 0.04 × 10²¹ V/m² where it is small."]}, "run_times": {"this_property": ["r²SCAN single point with electric field gradients, 2 runs (6 atoms, spin-polarised): 29 s (3,900 k-points) and 56 s (7,904 k-points) on 16 vCPUs (AMD EPYC).", "r²SCAN single point (6 atoms, 1,782 k-points, spin-polarised): 41 s on 4 vCPUs (AMD EPYC).", "Together these used 25 vCPU-minutes."]}}